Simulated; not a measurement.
{"formula": "Y3Ru2Al9", "space_group": "Immm", "property": "Bader charges", "method": {"name": "r²SCAN, with Bader's analysis of the density", "program": "our DFT code", "known_error": "In our tests on over 100 crystals, our DFT code's and VASP's mean charges of an element differed by 0.01 e in the median, and by about 0.3 e at most, in perchlorates, where our DFT code's match a calculation with all the electrons."}, "notes": ["Sites are numbered by element in the order of the structure's list, and are given only where an element's atoms differ by 0.05 e or more.", "A Bader charge is not an oxidation state: in a salt it's usually smaller, and in an alloy it also counts how the atoms share the space.", "Our own script averages the atoms' charges, and gives any maximum of the density on a bond between two like atoms of a non-metal or metalloid to those atoms.", "Electrons between the atoms, as in an electride, count as an atom's unless the density has a maximum there."], "values": {"mean_charges_e": {"Y": 1.54, "Ru": -3.02, "Al": 0.16}, "charges_of_unlike_sites_e": {"Y1": 1.47, "Y2": 1.58, "Al1": 1.11, "Al2": 0.2, "Al3": -0.13}, "mean_basin_volumes_Å3": {"Y": 15.8, "Ru": 29.4, "Al": 16.6}}, "structure": {"cell": {"a": 4.309, "b": 9.543, "c": 12.427}, "sites": [["Y", "2a", 0, 0, 0], ["Y", "4i", 0, 0, 0.2978], ["Ru", "4h", 0, 0.1733, 0.5], ["Al", "2d", 0.5, 0, 0.5], ["Al", "8l", 0, 0.2837, 0.1254], ["Al", "8l", 0, 0.3599, 0.3504]], "relaxed_in": "r²SCAN", "starting_structure": "a calculated one from the Alexandria database"}, "ground_state": {"method": "r²SCAN", "program": "our DFT code", "energy_above_hull_meV_per_atom": 62, "magnetic_order": "none"}, "run_times": {"this_property": ["Our DFT code, r²SCAN single point with Bader charges (14 atoms, 400 k-points): 16 s on 16 vCPUs (AMD EPYC)."]}}